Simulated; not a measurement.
{"fragment": "CH3CCH", "formula": "C3H4", "face": "ScSi(010)", "about": "Part of a network of reactions for the thermal atomic layer deposition of ScSi on itself. The slab was cut from the crystal at rev-vdW-DF2's lattice (a = 3.975, b = 9.870, c = 3.658 Å), and is 7.6 Å thick, with its lowest 50% of atoms held and Sc and Si outermost. In rev-vdW-DF2 it had the lowest surface energy of 26 endings of 9 low-index faces that aren't polar, each in its smallest cell, at chemical potentials midway between those of the film's equilibria with its two neighbouring solids. In rev-vdW-DF2's tests of this slab with Cl, CO and an adatom, a finer k-mesh than the energies' moved an energy of adsorption by up to 0.01 eV (0.6%), a wider cell (where the site was the same) by 0.007 eV (0.3%), and more held layers by 0.02 eV (1.1%), where the percentages are of those energies' mean size. Its low work function can bring the program's warning of density in the vacuum, but 7.5 Å more vacuum moved the energies of HN(CH₃)₂, CH₃ and Br by at most 0.001 eV (0.1% of their binding).", "method": "Plane-wave PAW DFT. rev-vdW-DF2 made the structures and vibrations, from starts that learned potentials proposed, and r²SCAN+rVV10, optB88-vdW and RPBE are single points on those structures. optB88-vdW is close kin to rev-vdW-DF2, so their agreement shows little, and RPBE has no dispersion, so it binds large fragments too weakly. A star marks what is adsorbed. Each fragment is alone in its cell on a clean face, where a film that grows is crowded and rough. Energies are electronic, with no zero-point energy unless they say so. The slab is Sc32Si32, with its lowest 32 atoms held, in a cell of 1.16 nm² by 25 Å, with a dipole correction. Its k-mesh is 2×2 shifted for structures and 3×3 for energies, which are extrapolated from a Gaussian smearing of 0.2 eV. Each energy had a search for lower electronic states. rev-vdW-DF2's also tested for a magnet, and the other methods have spin only where it found one. Free molecules and solids were relaxed in rev-vdW-DF2 too, in cells and meshes of their own, and each method has one cutoff for them and the slab. Atoms count as bonded within 1.22 times the sum of their covalent radii plus 0.1 Å, and hollows of different stacking aren't told apart. Wavenumbers are with the slab held still, so by the reduced mass the stretch of a bond to one of its atoms is too low, by up to about half where that atom is much the lighter.", "search": "The learned potential PET-MAD relaxed 112 starts, which were made by docking it at random sites. It then tried 64 changes to the lowest. Another learned potential relaxed 144 more starts. DFT relaxed 5 of the proposed structures.", "known_errors": ["Against 9 binding energies of H, O and small molecules on Ru, Rh and Ir, derived from measurements, the mean absolute error was 0.33 eV (29% of the mean size) in rev-vdW-DF2, 0.49 (43%) in r²SCAN+rVV10, 0.33 (29%) in optB88-vdW and 0.29 (25%) in RPBE. In rev-vdW-DF2, all of them were too strong. RPBE's error is mostly that of NH₃ and two alkanes, which it binds too weakly or not at all. In rev-vdW-DF2, 7 differences between them of over 0.2 eV (0.61 on average) were 25% off, and 100% had the right sign. So rev-vdW-DF2 missed our pass mark (0.2 eV and 25%, with differences under 50% off and 85% right in sign). Trends between faces are barely tested. No measured case had a halogen, a precursor or a large ligand, or was on Mo or a compound.", "A random 75 early fragments were searched again, about three times as hard and from another seed. In rev-vdW-DF2 that found a state over 0.1 eV lower (3% of a mean formation energy) in 6 of them, by at most 0.8 eV. The larger ones among them had had about 50 to 65 starts on PET-MAD, where later ones have 112."], "adsorption_energy_eV": {"reaction": "CH3CCH(g) → CH3CCH*", "rev-vdW-DF2": -1.83, "r²SCAN+rVV10": -1.89, "optB88-vdW": -1.8, "RPBE": -0.95, "range": "0.94 eV, 58% of their mean size (0.09 eV without RPBE)", "signs": "agree"}, "formation_energy_eV": {"reaction": "3 CH4(g) → CH3CCH* + 4 H2(g)", "rev-vdW-DF2": 3.01, "r²SCAN+rVV10": 3.42, "optB88-vdW": 2.97, "RPBE": 4.02, "range": "1.05 eV, 31% of their mean size (0.45 eV without RPBE)", "signs": "agree"}, "desorption": {"about": "Whole, by detailed balance with an ideal gas, assuming that every collision sticks with no barrier, on 15 sites a nm². It may react sooner. The adsorbate's atoms vibrate harmonically on a rigid slab, with imaginary modes and those under 50 cm⁻¹ raised to that, which understates the entropy of what is loosely bound.", "°C": [200, 300, 400], "rev-vdW-DF2_zero_point_change_on_adsorbing_eV": 0.03, "free_energy_of_adsorption_at_10_Pa_eV": {"rev-vdW-DF2": [-0.53, -0.26, 0.01], "r²SCAN+rVV10": [-0.59, -0.32, -0.06], "optB88-vdW": [-0.5, -0.23, 0.04], "RPBE": [0.35, 0.62, 0.89]}, "log10_rate_constant_per_s": {"rev-vdW-DF2": [-1.5, 1.8, 4.1], "r²SCAN+rVV10": [-2.2, 1.2, 3.6], "optB88-vdW": [-1.2, 2.1, 4.3], "RPBE": [7.9, 9.5, 10.7], "range": [10.1, 8.3, 7.1], "range_without_RPBE": [1.0, 0.9, 0.7]}}, "in_rev-vdW-DF2": {"bonded": "C to 2 Sc and 1 Si (×2)", "bonds_to_the_slab_Å": {"C1–Si(s)": [1.93], "C1–Sc(s)": [2.37, 2.37], "C3–Si(s)": [1.94], "C3–Sc(s)": [2.38, 2.39]}, "own_bonds_Å": {"C1–H2": 1.1, "C1–C3": 1.44, "C3–C4": 1.52, "C4–H5": 1.11, "C4–H6": 1.1, "C4–H7": 1.11}, "bader_charge_e": -2.1, "bader_charges_e": {"C1": -1.06, "H2": -0.01, "C3": -0.97, "C4": 0.02, "H5": -0.02, "H6": -0.04, "H7": -0.02}, "work_function_eV": {"clean": 2.93, "with_it": 3.03}, "d_band_centre_of_the_bonded_atoms_when_clean_eV": 1.38, "largest_move_of_a_slab_atom_Å": 0.1, "wavenumbers_cm-1": "94 171 187 308 325 344 389 613 647 898 993 1002 1132 1190 1339 1411 1432 2865 2905 2926 2946", "poses_and_their_eV_above_it_on_the_structures_mesh": [["C to 2 Sc and 1 Si (×2)", 0.0], ["C to 2 Sc and 1 Si; H to 1 Sc; C to 2 Sc", 0.14], ["C to 2 Sc and 1 Si (×2)", 0.18], ["C to 1 Sc (×2); C to 2 Sc", 0.24]], "structure_Å": "C1 0.00 0.00 1.20; H2 -0.39 -0.42 2.14; C3 0.98 1.06 1.24; C4 1.44 1.56 2.61; H5 1.89 0.76 3.21; H6 2.19 2.37 2.51; H7 0.60 1.96 3.21; Si(s) -0.77 -0.84 -0.36; Sc(s) 1.92 -0.78 0.06; Sc(s) -0.94 1.85 0.06; Si(s) 1.75 1.91 -0.32"}, "run_times": ["a search for a fragment's poses with the learned potential PET-MAD (71 atoms): 344 s on 16 vCPUs (AMD EPYC).", "relaxations with a learned potential, and not DFT (71 atoms): 22 s on one shared H100.", "rev-vdW-DF2 relaxation of a slab, 6 runs (64 to 71 atoms): 32 to 815 s each on 16 vCPUs (AMD EPYC, Intel Xeon).", "rev-vdW-DF2 single point on a slab, with a search for lower electronic states, 3 runs (64 to 71 atoms): 26 to 726 s each on 16 vCPUs (AMD EPYC, Intel Xeon).", "r²SCAN+rVV10 single point on a slab, with a search for lower electronic states, 2 runs (64 to 71 atoms): 99 to 175 s each on 16 vCPUs (AMD EPYC, Intel Xeon).", "optB88-vdW single point on a slab, with a search for lower electronic states, 2 runs (64 to 71 atoms): 34 to 85 s each on 16 vCPUs (AMD EPYC, Intel Xeon).", "RPBE single point on a slab, with a search for lower electronic states, 2 runs (64 to 71 atoms): 29 to 48 s each on 16 vCPUs (AMD EPYC, Intel Xeon).", "rev-vdW-DF2 force constants of an adsorbate by finite differences in the DFT code, 2 runs (71 atoms): 389 to 584 s each on 16 vCPUs (Intel Xeon)."]}